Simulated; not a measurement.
{"material": "amorphous Hf₆₅Ta₃₅ oxide", "family": "amorphous high-κ oxides", "design": {"base": "Ta", "second": "Hf", "second_percent": 65, "third": null, "third_percent": 0, "fourth": null, "fourth_percent": 0, "nitrogen": 0}, "nominal_atomic_percent": {"Hf": 20.47, "O": 68.5, "Ta": 11.02}, "method": "The learned potential PET-MAD-S 1.6 cooled 6 melts of about 100 atoms (starting temperature 4400 to 4500 K) at 96 to 99 K/ps, with its pressure corrected to DFT's, to 45% of their starting temperature, and then to 300 K in a few ps. r²SCAN+rVV10 then relaxed each glass's atoms and volume at 0 K. Springs kept the hot anions from pairing. So fast a quench leaves more disorder than a real glass has, and the composition may really crystallise or unmix. VASP then calculated the cells in r²SCAN+rVV10 at one k-point, without spin. A cell counts as relaxed if no force is over 0.15 eV/Å. A learned potential proposes how the ions follow a strain or a field, and directions in which it slides are pinned. That can leave one cell's modulus a fifth too high. The moduli are Voigt's averages, an upper bound. Neighbours are counted within 1.32 times the cation's usual distance to its three nearest anions, and their means are over the cations. The mean bond length averages each kind of bond's median. The formation energy is from the elements' crystals and molecules, whose runs had their own cutoff and k-meshes, with no correction. The electrons' responses are plain r²SCAN's. The spectrum is of independent electrons on a finer mesh, with the empty bands raised by HSE06's shift. Tauc's line is fitted where α is 30,000 to 200,000 per cm, and no gap is given where it ends well below the cells' lowest transitions. The index is at 633 nm, from ε∞ in a finite field, with that spectrum's dispersion.", "check_against_measurements": {"summary": "Against measurements on dense films and bulk glasses of oxides and oxynitrides, this method's mean error, and its root-mean-square error in a change, were: density 1% low and 5% (45 cases); Young's modulus 18% low and 21% (29 cases); index 1% high and 3% (34 cases); dielectric constant κ 3% low and 37% (76 cases); Tauc gap 13% low and 23% (31 cases, and 1 with no value). Over amorphous materials of all sorts, they were 1% high and 2% for 50 bond lengths, and 1% high and 13% for 53 coordination numbers. No formation energy or thermal conductivity was compared.", "properties": {"density": {"bar": "met", "least_change_taken_as_resolved": "12%"}, "Young's modulus": {"bar": "missed, with an error in a change of 21% (23% among films), against a bar of 11% and 64% for predicting no change", "least_change_taken_as_resolved": "26%"}, "refractive index": {"bar": "missed, with an error in a change of 4.1% among films, against a bar of 3.5% and 19% for predicting no change", "least_change_taken_as_resolved": "7%"}, "dielectric constant κ": {"bar": "missed, with an error in a change of 37% (45% among films), against a bar of 15% and 90% for predicting no change", "least_change_taken_as_resolved": "57%"}, "Tauc gap": {"bar": "missed, with an error in a change of 23%, against a bar of 9% and 39% for predicting no change", "least_change_taken_as_resolved": "26%"}, "mean bond length": {"bar": "missed, with an error in a change of 2.7% among films, against a bar of 2% and 22% for predicting no change", "least_change_taken_as_resolved": "4%"}, "mean coordination number": {"bar": "missed, with an error in a change of 13% (15% among films), against a bar of 10% and 69% for predicting no change", "least_change_taken_as_resolved": "17%"}}}, "density_g_per_cm3": {"mean": 8.997, "standard_error": 0.094, "cells": 6}, "youngs_modulus_gpa": {"mean": 134.207, "standard_error": 3.02, "cells": 6}, "refractive_index": {"mean": 2.119, "standard_error": 0.017, "cells": 4}, "static_dielectric_constant": {"mean": 18.941, "standard_error": 0.691, "cells": 4}, "tauc_gap_ev": {"mean": 4.797, "standard_error": 0.079, "cells": 4}, "mean_coordination": {"mean": 6.249, "standard_error": 0.069, "cells": 6}, "mean_bond_length_angstrom": {"mean": 2.069, "standard_error": 0.001, "cells": 6}, "formation_energy_ev_per_atom": {"mean": -3.466, "standard_error": 0.008, "cells": 6}, "reuss_lower_bound_on_youngs_modulus_gpa": 115.437, "neighbours": {"Hf": {"O": {"number": 6.39, "median_distance_angstrom": 2.106}}, "O": {"Hf": {"number": 1.912, "median_distance_angstrom": 2.106}, "Ta": {"number": 0.961, "median_distance_angstrom": 1.995}}, "Ta": {"O": {"number": 5.985, "median_distance_angstrom": 1.995}}}, "spectrum": {"note": "Near and below the gap it includes the defect states that so fast a quench leaves.", "photon_energy_ev": [3.8, 4.3, 4.8, 5.3, 5.8, 6.3, 6.8, 7.3, 7.8], "epsilon_2": [0.0, 0.0, 0.007, 0.358, 1.228, 2.677, 3.823, 4.784, 5.179]}, "notes_on_the_results": {"remarks": ["HSE06's highest filled and lowest empty levels at Γ, which may be a defect's, lie 4.84, 4.93, 4.79, 4.96 eV apart in the cells. It puts the six levels on each side of the gap 1.09 eV further apart, on average, than r²SCAN does.", "Tauc's line is fitted to the cells' mean r²SCAN spectrum of independent electrons, raised by that much, where α is 30,000 to 200,000 cm⁻¹. α first reaches 10,000 cm⁻¹ at 5.05 eV and 100,000 cm⁻¹ at 5.65 eV.", "The cells' own indices are 2.143, 2.106, 2.148, 2.077, and those cells' mean density is 8.940 g/cm³."]}, "run_times": ["melt and quench on the learned potential PET-MAD-S 1.6 (with VASP's single points, to correct its pressure), 4 runs (98 to 102 atoms): 7,473 to 9,599 s each on 4 vCPUs (AMD EPYC).", "r²SCAN+rVV10 relaxation in VASP, 6 runs (98 to 102 atoms): 290 to 548 s each on 16 vCPUs (AMD EPYC, Intel Xeon).", "r²SCAN response to a field in VASP, 4 runs (98 to 102 atoms): 936 to 1,709 s each on 16 vCPUs (AMD EPYC, Intel Xeon).", "r²SCAN+rVV10 force constants in VASP, 4 runs (98 to 102 atoms): 491 to 828 s each on 16 vCPUs (AMD EPYC, Intel Xeon).", "r²SCAN+rVV10 elastic constants in VASP, 6 runs (98 to 102 atoms): 798 to 1,495 s each on 16 vCPUs (AMD EPYC).", "HSE06 levels in VASP, 4 runs (98 to 102 atoms): 180 to 216 s each on 16 vCPUs (AMD EPYC, Intel Xeon).", "r²SCAN optical spectrum in VASP, 4 runs (98 to 102 atoms): 458 to 877 s each on 16 vCPUs (AMD EPYC, Intel Xeon).", "melt and quench on the learned potential PET-MAD-S 1.6, 2 runs (102 atoms): 5,418 to 5,987 s each on 4 vCPUs (Intel Xeon)."]}